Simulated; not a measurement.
{"formula": "Cs5Nb2S4Br9", "space_group": "Immm", "property": "refractive index and optical absorption", "method": {"name": "r²SCAN+rVV10 by independent particles, moved to HSE06's gap, without excitons, local fields, phonons or spin–orbit coupling", "program": "dft", "known_error": "In our tests on 54 crystals with direct gaps over 1.2 eV, it missed the refractive index measured below the gap by 3% on average, while Abbe numbers were about a quarter too high, and absorption near the edge was often only half the measured."}, "notes": ["The onsets share the error of HSE06's gap. We have no test on such crystals, and in our tests on other compounds of early transition metals HSE06 was usually wider than the measured gap, mostly an edge of absorption, by 0.4 to 1.0 eV.", "Coordinates of k are in the reciprocal axes of the conventional cell.", "The remaining notes are on the crystal's structure and ground state.", "The gap in r²SCAN+rVV10 is typically 20 to 30% too narrow, by our tests."], "structure": {"cell": {"a": 7.421, "b": 10.999, "c": 16.465}, "sites": [["Cs", "2a", 0, 0, 0], ["Cs", "8l", 0, 0.2754, 0.3409], ["Nb", "4j", 0.5, 0, 0.4122], ["S", "8n", 0.2389, 0.4085, 0], ["Br", "2b", 0, 0.5, 0.5], ["Br", "8l", 0, 0.2525, 0.1282], ["Br", "8m", 0.2547, 0, 0.2914]], "relaxed_in": "r²SCAN+rVV10", "starting_structure": "a calculated one from the Materials Project"}, "values": {"refractive_index_at_long_wavelengths": 1.99, "electronic_permittivity": 3.95, "refractive_index_at_589_nm": 2.07, "refractive_index_at_589_nm_by_polarisation": {"along a": 2.01, "along b": 2.04, "along c": 2.14}, "birefringence_at_long_wavelengths": 0.088, "birefringence_at_589_nm": 0.127, "abbe_number": 15, "onset_of_direct_absorption_at_1_per_μm_eV": 3.29, "onset_above_band_gap_eV": 0.52, "onset_of_direct_absorption_at_10_per_μm_eV": 3.82, "direct_absorption_at_589_nm_per_μm": 0, "efficiency_of_an_ideal_solar_cell_0.5_μm_thick_by_direct_absorption_percent": 2.3}, "ground_state": {"method": "r²SCAN+rVV10", "program": "dft", "energy_above_hull_meV_per_atom": 0, "magnetic_order": "none"}, "notes_on_the_results": {"notes": ["Every transition is moved up by 0.78 eV, which makes the least direct gap 2.77 eV, as in HSE06. That is also its band gap.", "The transition across r²SCAN+rVV10's least direct gap, at the zone-boundary point k = (0.5, 0.5, 0), is forbidden or nearly so: its Kane energy 2|p|²/m is under 0.01 eV. The first transition at that point whose mean Kane energy is 1 eV or more lies 1.12 eV higher.", "Direct absorption that is under 1 per μm, but can still matter in a thick piece, begins at the least direct gap of 2.77 eV.", "Some polarisation reaches 1 per μm at 3.27 eV, and at 3.85 eV all of them do, a spread of 0.58 eV. By axis, it is first reached at 3.85 eV along a, 3.35 eV along b and 3.27 eV along c.", "Up to 10 eV, the mean ε₂, smoothed, has 6 peaks, of which the lowest in energy and the most prominent are 2.3 at 3.9 eV, 3.6 at 4.7 eV, 4.4 at 6.1 eV and 4.4 at 6.7 eV.", "Sunlight (AM1.5G) offers 3.4 mA/cm² above the band gap of 2.77 eV, of which a film 500 nm thick on a mirror, with no reflection at its front, absorbs 1.0. With only the radiative loss of a perfect absorber with that gap, a film's efficiency would be 2.3%."]}, "run_times": {"this_property": ["HSE06 single point with band energies (20 atoms, 16 k-points, bands at 3 k-points): 30 s on 32 vCPUs (AMD EPYC).", "r²SCAN+rVV10 single point with independent-particle optics, 2 runs (20 atoms, 24 k-points): 96 s (1 k-point for the optics, 50 empty bands) and 22 min (125 empty bands) on 4 vCPUs (AMD EPYC).", "Together these used 1.9 vCPU-hours."]}}